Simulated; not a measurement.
{"formula": "SrNi2Rh3", "space_group": "P6/mmm", "property": "surface energy and work function", "of": {"face": "(0 0 0 1)", "terminations": ["3 Rh, with SrNi2 at 1.99 Å beneath it as cut", "SrNi2, with 3 Rh at 1.99 Å beneath it as cut"]}, "method": {"name": "r²SCAN on a slab", "program": "dft", "known_error": "In our r²SCAN tests on four faces of Fe and Ni, work functions were 0.25 to 1.0 eV too low, and Fe's mean surface energy matched measurement; other magnets' are untested."}, "notes": ["The slab was started in the crystal's magnetic order, and no other was tried at the face.", "The surface stress is rough: in our test on one face of a metal, it went from 0.8 to 1.9 N/m with the mesh and the thickness.", "The cut breaks 24.8 Ni–Rh (2.51 Å) and 24.8 Sr–Rh (3.31 Å) bonds per nm², for the two new faces together.", "The slab's two sides differ, so its energy and stress are their means, and any pair of numbers is in the order of the terminations.", "The slab is bare and stoichiometric. A learned potential (PET-OMat) chose its cut and starting positions, from which r²SCAN relaxed it, with its middle held. A reconstruction may have been missed, and no other thickness was tried."], "caution": "Some of these results are doubtful; see the notes after them.", "values": {"mean_surface_energy_J_per_m2": 2.06, "work_function_eV": [5.1, 3.48], "mean_tensile_surface_stress_averaged_over_directions_N_per_m": 1.3, "outer_atoms_move_out_from_slab_middle_A": [{"Rh": -0.03}, {"Sr": -0.02, "Ni": -0.07}]}, "structure": {"cell": {"a": 5.289, "c": 3.977}, "sites": [["Sr", "1a", 0, 0, 0], ["Ni", "2c", "1/3", "2/3", 0], ["Rh", "3g", 0.5, 0, 0.5]], "relaxed_in": "r²SCAN", "starting_structure": "a calculated one from the Alexandria database", "slab": {"atoms": 18, "thickness_A": 11.9, "surface_cell": {"a": 5.29, "b": 5.29, "gamma": 120.0}}}, "ground_state": {"method": "r²SCAN", "program": "dft", "energy_above_hull_meV_per_atom": 58, "magnetic_order": "antiferromagnetic", "kind_of_order_is_decided_in_this_method": false}, "notes_on_the_results": {"notes": ["Those differ slightly, which adds to the error of any difference between the runs, and can by itself fail a check.", "The final run lies 0.02 J/m² below the end of the relaxation, so it may be in another state of its spins or orbitals, in which the atoms weren't relaxed.", "The final run leaves forces of up to 0.12 eV/Å, so the moves are rough.", "Another cut of this face, which the learned potential puts about as low or lower, wasn't calculated to the end or failed a check.", "The remaining notes are on the crystal's structure and ground state.", "The magnetic order is undecided, since the lowest states are too close to rank with confidence. DFT often gives a metal weak moments that the real one lacks, so this one's may not be real."]}, "run_times": {"this_property": ["The learned potential PET-OMat, first guess at the structure, which DFT may not use (6 atoms): 8 s on 4 vCPUs (Intel Xeon).", "The learned potential PET-OMat, screening and relaxations of candidate slabs, 3 runs (at most 96 atoms): from 33 s (1 face) to 3.0 min (12 faces) on 16 vCPUs (Intel Xeon), summing to 4.4 min.", "r²SCAN relaxation in a fixed cell, with its SCF unconverged, 3 runs (spin-polarised, cell with vacuum): from 16 min (18 atoms, 70 k-points, 2 steps) to 77 min (36 atoms, 28 k-points) on 16 vCPUs (Intel Xeon), summing to 2.6 h.", "r²SCAN relaxation in a fixed cell (18 atoms, 70 k-points, spin-polarised, cell with vacuum, 6 steps): 79 min on 16 vCPUs (Intel Xeon).", "r²SCAN relaxation in a fixed cell, 2 runs (spin-polarised, cell with vacuum): 1.8 h (36 atoms, 28 k-points, 4 steps) and 4.5 h (48 atoms, 24 k-points, 7 steps) on 32 vCPUs (Intel Xeon).", "r²SCAN single point, 9 runs (spin-polarised): from 78 s (6 atoms, 2,662 k-points) to 17 min (48 atoms, 54 k-points, cell with vacuum) on 16 vCPUs (Intel Xeon), summing to 54 min.", "r²SCAN single point, 2 runs (6 atoms, spin-polarised): 1.7 min (2,057 k-points) and 7.5 min (2,310 k-points) on 4 vCPUs (Intel Xeon).", "r²SCAN relaxation in a fixed cell, 3 runs (spin-polarised, cell with vacuum): from 1.8 min (18 atoms, 49 k-points, 4 steps) to 20 min (48 atoms, 24 k-points, 8 steps) on 16 vCPUs (Intel Xeon), summing to 26 min.", "Together these used 289 vCPU-hours.", "These runs were for 6 cuts of its faces together."]}}